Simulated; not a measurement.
{"formula": "CmIn", "space_group": "P4/mmm", "property": "relaxed structure and formation energy", "method": {"name": "r²SCAN", "program": "dft", "known_error": "On compounds of Pa to Cm in our tests, with or without rVV10, it missed over 50 measured formation enthalpies by 0.07 to 0.08 eV per atom and 147 volumes by 2.2% on average."}, "notes": ["DFT took every step of the relaxation. No distortion of lower symmetry was looked for, except any that an order of spins or orbitals brings, so the crystal may be unstable against one.", "The values with spin–orbit coupling rest on a further run, with no atom moved and the spins started along c. All the others leave it out. With Pa to Cm we haven't tested the coupling's effect on the formation energy against measurement, and it can differ much between functionals and between programs.", "The hull is built from a list of measured and predicted phases of these elements, in the same method. Most of those were relaxed by a learned potential and then loosely by DFT, which in a few left the potential's cell as it was.", "In our tests the cohesive energies of Th to Cm missed by up to 1 eV per atom.", "The density takes Cm's mass number as 247.", "The states at the Fermi level are averaged over about 0.1 eV.", "Nearly all the compounds of Cm from which the hull is built are copies of like elements' compounds, so a missing competing phase is likelier than usual.", "Curium has no stable isotope, so this crystal is radioactive.", "r²SCAN can choose the wrong magnetic order in a metal."], "values": {"formation_energy_eV_per_atom": -0.524, "energy_above_hull_meV_per_atom": 0, "cohesive_energy_eV_per_atom": 3.61, "band_gap_eV": 0.0, "states_at_fermi_level_per_eV_per_atom": 0.66, "unenhanced_sommerfeld_coefficient_mJ_per_K2_per_mol_of_atoms": 1.56, "density_g_per_cm3": 11.01, "volume_Å3_per_atom": 27.3, "magnetic_order": "antiferromagnetic", "kind_of_order_is_decided_in_this_method": true, "net_moment_μB_per_formula_unit": 0.0, "formation_energy_with_spin_orbit_eV_per_atom": -0.519, "band_gap_with_spin_orbit_eV": 0.0, "states_at_fermi_level_with_spin_orbit_per_eV_per_atom": 0.65, "dimensions_of_bonding": 3, "is_polar": false, "nearest_neighbours_Å": {"Cm–In": 3.35}, "neighbours": {"Cm": "8 In at 3.35 Å and 4 Cm at 3.44 Å [cuboctahedron]", "In": "8 Cm at 3.35 Å and 4 In at 3.44 Å [cuboctahedron]"}, "lowest_mixture_of_other_formulas": [{"formula": "Cm4In3", "space_group": "R-3", "share_of_atoms": 0.636, "formation_energy_eV_per_atom": -0.435, "structure_is_by_analogy": true}, {"formula": "Cm3In5", "space_group": "Cmcm", "share_of_atoms": 0.364, "formation_energy_eV_per_atom": -0.498, "structure_is_by_analogy": true}], "energy_above_that_mixture_meV_per_atom": -66}, "structure": {"cell": {"a": 3.443, "c": 4.607}, "sites": [["Cm", "1a", 0, 0, 0], ["In", "1d", 0.5, 0.5, 0.5]], "relaxed_in": "r²SCAN", "before_relaxation": {"source": "a calculated one, made by putting other elements into a structure from the Materials Project or the Crystallography Open Database, with its cell estimated from like compounds, by learned potentials and a fit to DFT's volumes", "space_group": "P4/mmm", "cell": {"a": 3.324, "c": 4.99}, "sites": [["Cm", "1a", 0, 0, 0], ["In", "1d", 0.5, 0.5, 0.5]]}}, "notes_on_the_results": {"notes": ["The formation energy is relative to antiferromagnetic distorted double hcp Cm and tetragonal In.", "Another structure of this formula, one built by analogy with a form of GdIn, in space group P4/mmm too, with much the same sites but 2% larger in volume, lies 43 meV per atom above the crystal.", "The relaxed crystal is itself among the listed phases, one built by analogy with a form of PuIn."]}, "run_times": {"relaxation_and_ground_state": ["r²SCAN single point, 17 runs (spin-polarised): from 6 s (2 atoms, 150 k-points) to 55 s (4 atoms, 700 k-points, light settings) on 4 vCPUs (Intel Xeon), summing to 6.7 min.", "r²SCAN relaxation, 2 runs (2 atoms, spin-polarised): 45 s (1,694 k-points, 2 steps) and 98 s (1,620 k-points, 6 steps) on 4 vCPUs (Intel Xeon).", "r²SCAN relaxation, 4 runs (spin-polarised): from 16 s (4 atoms, 336 k-points, 6 steps) to 90 s (4 atoms, 1,960 k-points, 6 steps) on 16 vCPUs, summing to 3.8 min.", "r²SCAN single point with band energies (4 atoms, 1,960 k-points, bands at 205 k-points, spin-polarised): 33 s on 16 vCPUs (Intel Xeon).", "r²SCAN single point with density of states (4 atoms, 1,600 k-points, spin-polarised): 28 s on 16 vCPUs (Intel Xeon).", "r²SCAN+SOC single point with density of states (4 atoms, 1,600 k-points): 2.9 min on 16 vCPUs (Intel Xeon).", "Together these used 2.6 vCPU-hours."]}}